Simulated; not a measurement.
{"formula": "TiSnO4", "space_group": "Cm", "property": "refractive index and optical absorption", "method": {"name": "r²SCAN by independent particles, moved to HSE06's gap, without excitons, local fields, phonons or spin–orbit coupling", "program": "dft", "known_error": "In our tests on 54 crystals with direct gaps over 1.2 eV, it missed the refractive index measured below the gap by 3% on average, while Abbe numbers were about a quarter too high, and absorption near the edge was often only half the measured."}, "notes": ["The onsets share the error of HSE06's gap. In our tests on 25 oxides of early transition metals to which it gave 2 to 4 eV, HSE06 missed the measured gap, mostly an edge of absorption, by 0.4 eV on average, and was usually too wide.", "The remaining notes are on the crystal's structure and ground state.", "The gap in r²SCAN is typically 20 to 30% too narrow, by our tests."], "structure": {"cell": {"a": 9.078, "b": 6.603, "c": 7.346, "beta": 112.33}, "sites": [["Ti", "2a", 0, 0, 0], ["Ti", "2a", 0.02, 0, 0.5073], ["Ti", "2a", 0.3414, 0, 0.8175], ["Sn", "2a", 0.343, 0, 0.317], ["Sn", "2a", 0.6761, 0, 0.1499], ["Sn", "2a", 0.6811, 0, 0.6532], ["O", "2a", 0.1153, 0, 0.7772], ["O", "2a", 0.2446, 0, 0.5303], ["O", "2a", 0.4383, 0, 0.1052], ["O", "2a", 0.5667, 0, 0.8463], ["O", "2a", 0.7909, 0, 0.4534], ["O", "2a", 0.9136, 0, 0.1893], ["O", "4b", 0.0144, 0.297, 0.4802], ["O", "4b", 0.1692, 0.1922, 0.1442], ["O", "4b", 0.351, 0.3019, 0.829]], "relaxed_in": "r²SCAN", "starting_structure": "a calculated one from the Materials Project"}, "values": {"refractive_index_at_long_wavelengths": 2.14, "electronic_permittivity": 4.6, "refractive_index_at_589_nm": 2.21, "refractive_index_at_589_nm_by_polarisation": {"at 26° from c": 2.14, "along b": 2.18, "at 48° from a": 2.31}, "birefringence_at_long_wavelengths": 0.155, "birefringence_at_589_nm": 0.166, "abbe_number": 24, "onset_of_direct_absorption_at_1_per_μm_eV": 4.38, "onset_above_band_gap_eV": 0.71, "onset_of_direct_absorption_at_10_per_μm_eV": 4.84, "direct_absorption_at_589_nm_per_μm": 0, "efficiency_of_an_ideal_solar_cell_0.5_μm_thick_by_direct_absorption_percent": 0.0}, "ground_state": {"method": "r²SCAN", "program": "dft", "energy_above_hull_meV_per_atom": 34, "magnetic_order": "none"}, "notes_on_the_results": {"notes": ["Every transition is moved up by 1.24 eV, which makes the least direct gap 3.67 eV, as in HSE06. That is also its band gap.", "The transition across r²SCAN's least direct gap, at Γ, is forbidden or nearly so: its Kane energy 2|p|²/m is under 0.01 eV. The first transition at that point whose mean Kane energy is 1 eV or more lies 1.88 eV higher.", "Direct absorption that is under 1 per μm, but can still matter in a thick piece, begins at the least direct gap of 3.67 eV.", "Some polarisation reaches 1 per μm at 4.34 eV, and at 4.46 eV all of them do, a spread of 0.12 eV. The first polarisation lies at 27° from c and the last along b, 90° apart.", "Up to 11 eV, the mean ε₂, smoothed, has peaks of 7.4 at 5.7 eV and 5.5 at 8.8 eV.", "The remaining notes are on the crystal's structure and ground state.", "Another structure of this formula, one from the Materials Project in space group Cmmm, lies 9 meV per atom below the crystal."]}, "run_times": {"this_property": ["HSE06 single point with band energies (18 atoms, 48 k-points, bands at 2 k-points): 33 s on 16 vCPUs (AMD EPYC).", "r²SCAN single point with independent-particle optics, 2 runs (18 atoms, 72 k-points): 30 s (1 k-point for the optics, 40 empty bands) and 11 min (63 empty bands) on 4 vCPUs (Intel Xeon).", "Together these used 53 vCPU-minutes."]}}